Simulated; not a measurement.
{"what": "Modifying a surface, as before an etch: added HCl, on bare InP(110)", "coverage": "3 HCl molecules in the cell, which is 2.0 per nm², or 1/2 for each (1×1) cell of the unreconstructed face", "series": "The coverage changes, through 1, 3, 6, 9 and 12 in the cell.", "method": "Plane-wave PAW DFT in our DFT code, with a smooth cutoff centred on 570 eV, a Γ-centred 3×3 mesh, a dipole correction, and Gaussian smearing of 0.02 eV, extrapolated to zero. Slabs and gases were relaxed in r²SCAN+rVV10. RPBE, rev-vdW-DF2 and HSE06 are single points on the r²SCAN+rVV10 structures and lattice, and of those only rev-vdW-DF2 has dispersion. The cell keeps the untreated lattice, so a modified layer can be strained. Energies have no zero-point, thermal or spin–orbit terms, and none is a barrier. Each slab's energy had a search for lower electronic states, spin-polarised ones included (a lighter one in HSE06). Each gas is the lowest of a few shapes, in each functional's own lowest spin, which needn't be the measured ground state.", "starting_surface": "In₃₀P₃₀, over 147.0 Å². The slab was cut from the bulk crystal, with 5 atomic layers and a bare, relaxed back. The lowest 2 are held.", "search": "Basin hopping with short anneals, on the learned potentials PET-MAD-XS and PET-MAD-S (1.6), which have no spin, tried 6,525 structures, with the added atoms on the surface, in its bonds and beneath it. The lowest structures on like materials and with other added elements were also tried here, first on a learned potential. The surface's own atoms could move, but none was added or lost. A structure didn't count if a molecule had come off (but for a hydride that hydrogen bonds hold), if two like added atoms had bonded, if one lay among the held atoms, or if it stood over 6 Å above the starting top. DFT calculated 16 of them and relaxed 13, with PET-MAD-S choosing the optimiser's steps. The lowest in this cell needn't be the real surface's form, nor one that it can reach.", "known_errors": "This kind's check against measurements passed for structures, and missed for energies and levels. In r²SCAN+rVV10, 25 bond lengths of adatoms on metals, Si and Ge were off by a mean 1.3% (0.03 Å), and the commonest site was right in all 30 layers, though for I on Ni(100) the lowest structure was a rebuilt one, and not the measured overlayer. It overbound H, O, Cl and I on metals by a mean 12% of the bond to the free atom (0.41 eV in 14 cases, against a mark of 8%), and by 28% in the four with a halogen. On those 14, rev-vdW-DF2 erred by 12% and RPBE by 5%. They take the lowest calculated coverage, which can be below the measured one. In r²SCAN+rVV10, eight changes of a work function, ionisation energy or electron affinity were off by a mean 38% (0.51 eV, against a mark of 25%), and 11 of 12 measured signs were right. The largest error was 87% (2.6 eV), for O on diamond, where the search found a rebuilt layer that the real surface needn't have. No binding energy was checked on a semiconductor. Against nine measured enthalpies of reactions among main-group gases, the bare electronic energies were off by a mean 2% (0.16 eV) in r²SCAN+rVV10, 8% in RPBE, 5% in rev-vdW-DF2 and 2% in HSE06. Against four of tungsten's fluorides, which also lack spin–orbit coupling, r²SCAN+rVV10 overbound by a mean 7% (0.9 eV). Removal energies haven't been checked against measurements, and aren't etch rates. They can jump by several eV between coverages, with how well the hole heals. Of about 1,600 whose remaining atoms another calculation also reached, a fifth were over 10% lower with the rest in its lowest known form. RPBE's removal energies can be far below the others'. In one test each on Si, TiN and HfO₂, relaxing the slabs in RPBE at its own volume raised them by 1, 5 and 19% (up to 0.65 eV), which closed under a fifth of that difference. A second search, twice as hard and from another seed, ended over 0.05 eV a cell above or below the first in 3 of 78 plain overlayers, and in 33 of 76 rebuilt layers. Those 33 differed by a median 3% of the mean reaction energy (0.04 eV), and four by over 10%. On the same structures and one k-point, VASP differed from our DFT code by a mean 0.7% in both 173 reaction energies (0.01 eV) and 100 removal energies (0.03 eV).", "lowest_structure_in_r²SCAN+rVV10": "The added atoms lie on the surface, and break none of its back bonds. Still whole: 0 of the 3 HCl.", "reaction_energies_eV (negative is downhill)": [{"reaction": "HCl(g) → HCl(surface, split or whole)", "mean_from_the_starting_surface": {"r²SCAN+rVV10": -1.66, "RPBE": -1.09, "rev-vdW-DF2": -1.47, "HSE06": -1.41}, "methods_on_its_sign": "they agree", "mean_from_1_to_3_in_the_cell": {"r²SCAN+rVV10": -1.72, "RPBE": -1.13, "rev-vdW-DF2": -1.52, "HSE06": -1.47}}], "taking_off_an_atom": {"about": "The energy to take one atom of the surface into the gas, alone or with ligands from within 5 Å. PET-MAD-S ranked up to 12 unlike atoms that have enough within that reach, mostly with only their own and the nearest others, and DFT relaxed what the easiest of those left behind. That had no further search, so each value is an upper bound on its reaction's energy in this cell. A lone atom was taken from a modified site. Bonds and moves are net changes, since a like atom can drop into the hole. Only these products were tried.", "from_this_surface": [{"leaves_as": "InCl(g)", "its_unpaired_electrons_in_r²SCAN+rVV10": 0, "energy_eV": {"r²SCAN+rVV10": 3.11, "RPBE": 1.62, "rev-vdW-DF2": 2.33, "HSE06": 2.66}, "methods_on_the_sign": "they agree", "bonds_cut": {"In–P": 3}, "net_bonds_gained_by_the_rest": {"P–P": 1}, "its_ligands": "It had 1 of its 1 ligand already.", "atoms_tried": 10, "largest_move_of_the_rest_Å": 1.68}, {"leaves_as": "InCl₃(g)", "its_unpaired_electrons_in_r²SCAN+rVV10": 0, "energy_eV": {"r²SCAN+rVV10": 3.94, "RPBE": 2.35, "rev-vdW-DF2": 3.44, "HSE06": 3.26}, "methods_on_the_sign": "they agree", "bonds_cut": {"In–P": 3, "In–Cl": 2}, "its_ligands": "It had 1 of its 3 ligands, and took 2 from other atoms.", "atoms_tried": 1, "largest_move_of_the_rest_Å": 0.73}, {"leaves_as": "PCl₃(g)", "its_unpaired_electrons_in_r²SCAN+rVV10": 0, "energy_eV": {"r²SCAN+rVV10": 5.74, "RPBE": 3.74, "rev-vdW-DF2": 4.61, "HSE06": 5.05}, "methods_on_the_sign": "they agree", "bonds_cut": {"In–P": 3, "P–H": 1, "In–Cl": 3}, "net_bonds_gained_by_the_rest": {"In–H": 1}, "its_ligands": "It had none of its 3 ligands, and took 3 from other atoms.", "atoms_tried": 2, "largest_move_of_the_rest_Å": 1.79, "with_the_rest_in_its_lowest_known_form": {"about": "Another calculation reached a lower structure of the remaining atoms, by taking PH₃ off the surface with added H (6 in the cell). Getting there from this one may take several hops, which weren't calculated.", "energy_eV": {"r²SCAN+rVV10": 5.01, "RPBE": 3.27, "rev-vdW-DF2": 4.14, "HSE06": 4.4}}}], "from_the_starting_surface": [{"leaves_as": "In(g)", "its_unpaired_electrons_in_r²SCAN+rVV10": 1, "energy_eV": {"r²SCAN+rVV10": 5.54, "RPBE": 4.17, "rev-vdW-DF2": 4.62, "HSE06": 5.3}, "methods_on_the_sign": "they agree", "bonds_cut": {"In–P": 3}, "net_bonds_gained_by_the_rest": {"P–P": 2, "In–P": -2}, "atoms_tried": 2, "largest_move_of_the_rest_Å": 1.55, "with_the_rest_in_its_lowest_known_form": {"about": "Another calculation reached a lower structure of the remaining atoms, by taking InO off the surface with added O (1 in the cell). Getting there from this one may take several hops, which weren't calculated.", "energy_eV": {"r²SCAN+rVV10": 5.02, "RPBE": 3.9, "rev-vdW-DF2": 4.41, "HSE06": 4.75}}}]}, "the_modified_layer": {"about": "All in r²SCAN+rVV10, as means over each group. For the surface's own atoms, two numbers are the values before and after the modification. Bonds are judged by distance. A back bond joins two of the starting surface's atoms, other than H and terminal groups, and counts as broken once it's 25% longer or another atom has gone into it. ICOHP (more negative for a stronger covalent bond, and not a bond energy) and the bond order ICOBI come from our DFT code's own, still provisional projection, and compare only between bonds of the same elements. Bader's charges are left out where their basins are in doubt. Löwdin's depend on the projection, and show only trends.", "added_atoms": [{"atoms": "3 Cl, bonded to 1 In", "height_over_those_Å": 1.78, "Bader_charge_e": -0.63, "Löwdin_charge_e": -0.36, "Cl–In": {"length_Å": 2.381, "ICOHP_eV": -5.29, "ICOBI": 0.79}}, {"atoms": "3 H, bonded to 1 P", "height_over_those_Å": 1.11, "Bader_charge_e": -0.45, "Löwdin_charge_e": 0.09, "H–P": {"length_Å": 1.415, "ICOHP_eV": -6.5, "ICOBI": 0.95}}], "lowest_and_highest_added_atom_over_the_starting_top_Å": [0.77, 1.68], "mean_distance_to_the_nearest_like_added_atom_Å": {"H": 4.76, "Cl": 4.66}, "the_surface's_atoms": [{"atoms": "3 In, bonded to 1 Cl of the added atoms", "rise_Å": 0.43, "Bader_charge_e": [0.87, 1.15], "change_of_Löwdin_charge_e": 0.05, "back_bonds_an_atom": {"before": 3.0, "kept": 3.0}, "kept_back_bonds": {"to": "P", "length_Å": [2.512, 2.556], "ICOHP_eV": [-4.89, -4.37], "ICOBI": [0.911, 0.758]}}, {"atoms": "3 P, bonded to 1 H of the added atoms", "rise_Å": -0.33, "Bader_charge_e": [-0.82, -0.14], "change_of_Löwdin_charge_e": 0.2, "back_bonds_an_atom": {"before": 3.0, "kept": 3.0}, "kept_back_bonds": {"to": "In", "length_Å": [2.528, 2.563], "ICOHP_eV": [-4.8, -4.36], "ICOBI": [0.915, 0.759]}}], "broken_back_bonds_in_the_cell": 0}, "levels_eV": {"about": "The edges are the highest filled and lowest empty levels on the mesh, from the vacuum over the top face. The whole slab's are often states of its untreated back, so the upper half's take only levels with a third or more of their weight above about the starting slab's middle, and can jump by 1 eV or more as a level crosses that share. They are a thin slab's, which may be surface states, and aren't the bulk's ionisation energy or electron affinity.", "edges": {"r²SCAN+rVV10": {"before": {"whole_slab": [-5.41, -4.01], "upper_half": [-5.41, -4.01]}, "after": {"whole_slab": [-6.17, -4.67], "upper_half": [-6.17, -4.67]}}, "HSE06": {"before": {"whole_slab": [-5.6, -3.83], "upper_half": [-5.6, -3.83]}, "after": {"whole_slab": [-6.4, -4.52], "upper_half": [-6.4, -4.52]}}}, "rise_of_the_vacuum_level_over_the_held_atoms'_potential": {"r²SCAN+rVV10": 0.73, "RPBE": 0.75, "rev-vdW-DF2": 0.74, "HSE06": 0.78}}, "other_structures": {"others_that_r²SCAN+rVV10_relaxed_to_within_0.01_to_0.2_eV_a_cell": 5, "some_with_other_sites_or_bonds (which needn't be the next lowest)": [{"r²SCAN+rVV10_energy_above_this_one_eV_a_cell": 0.51, "added_atoms": "3 Cl bonded to 1 In; 2 H bonded to 1 P; 1 H bonded to 1 P, with at least one of those over 0.6 Å above it. Broken bonds of the surface's own: 0."}]}, "structure": {"about": "Relaxed in r²SCAN+rVV10, in Cartesian Å, and without its 36 deepest atoms.", "cell": [[12.486, 0.0, 0.0], [0.0, 11.772, 0.0], [0.0, 0.0, 28.0]], "added": ["Cl 8.34 10.30 12.45", "Cl 4.22 10.26 12.32", "Cl 8.37 4.27 12.24", "H 6.27 2.25 11.59", "H 10.48 2.24 11.55", "H 6.15 8.17 11.55"], "others": ["P 2.10 1.69 10.85", "P 10.45 7.57 10.85", "P 2.03 7.57 10.81", "In 8.28 11.72 10.58", "In 4.00 0.06 10.54", "In 8.54 5.96 10.54", "P 6.28 7.26 10.47", "P 6.20 1.40 10.46", "P 10.40 1.39 10.43", "In 0.19 0.30 10.17", "In 3.99 6.24 10.16", "In 12.46 6.29 10.14", "In 10.36 8.74 8.59", "In 2.09 2.86 8.56", "In 2.11 8.80 8.54", "P 0.02 4.38 8.48", "P 4.15 10.32 8.48", "P 4.15 4.38 8.48", "P 8.33 10.30 8.47", "P 12.48 10.24 8.47", "In 6.29 2.98 8.46", "P 8.33 4.48 8.46", "In 6.24 8.87 8.45", "In 10.37 2.99 8.41"]}, "run_times": ["r²SCAN+rVV10 relaxation of the starting surface in our DFT code, with other functionals' single points (60 atoms): 1,436 s on 16 vCPUs (AMD EPYC 9755).", "r²SCAN+rVV10 relaxations of a gas in our DFT code, with other functionals' single points, 5 runs (1 to 4 atoms): 104 to 690 s each on 8 vCPUs (AMD EPYC, Intel Xeon).", "relaxations with the treatment undone, on the learned potential PET-MAD-S (1.6): 30 s on 16 vCPUs (Intel Xeon 6975P-C).", "r²SCAN+rVV10 relaxations of the surfaces that products leave behind, in our DFT code, with other functionals' single points (59 atoms): 3,367 s on 16 vCPUs (AMD EPYC).", "HSE06 single points in our DFT code, from r²SCAN+rVV10's states, 2 runs (59 to 66 atoms): 3,872 to 6,582 s each on 32 vCPUs (AMD EPYC 9755).", "basin hopping on the learned potentials PET-MAD-XS and PET-MAD-S (1.6), 2 runs (66 atoms): 773 to 918 s each on 16 vCPUs (AMD EPYC).", "r²SCAN+rVV10 relaxations of a coverage's candidates in our DFT code, with other functionals' single points (66 atoms): 2,250 s on 16 vCPUs (AMD EPYC).", "relaxations with a learned potential, and not DFT, 2 runs (66 atoms): 1 s each on one shared H100.", "r²SCAN+rVV10 relaxations of the surfaces that products leave behind, in our DFT code, with other functionals' single points (62 atoms): 3,894 s on 32 vCPUs (Intel Xeon).", "a look for atoms to remove, on the learned potential PET-MAD-S (1.6): 37 s on 32 vCPUs (AMD EPYC 9755)."]}